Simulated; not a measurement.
{"formula": "LiCaTmF6", "space_group": "P4_2nm", "property": "point defect", "of": {"defect": "F vacancy", "site": ["F", "4c", 0.2022, 0.2022, 0.5066]}, "method": {"name": "HSE06 supercell at one k-point, with the atoms held where r²SCAN left them after a search in PBEsol, and corrected for its size", "program": "VASP 6.6.1, with our DFT code for the band gap and the permittivities, and pydefect 0.10.1 for the correction", "known_error": "Seven anion vacancies' levels were 0.5 eV from measured ones on average."}, "notes": ["The remaining notes are on the crystal's structure and ground state.", "Tm is calculated as trivalent, with its 4f electrons held in the core, so their moment and levels are left out. Its PAW file is pslibrary's, regenerated with an added f projector that was set by agreement with VASP.", "Tm's empty 4f level may really lie below the conduction band, and narrow the gap.", "The gap in r²SCAN is usually too narrow, unless a real 4f level lies inside it."], "caution": "Some of these results are doubtful; see the notes after them.", "structure": {"cell": {"a": 4.992, "c": 10.065}, "sites": [["Li", "2a", 0, 0, 0], ["Ca", "2a", 0, 0, 0.3307], ["Tm", "2a", 0, 0, 0.6644], ["F", "4c", 0.1859, 0.1859, 0.8314], ["F", "4c", 0.1982, 0.1982, 0.1565], ["F", "4c", 0.2022, 0.2022, 0.5066]], "relaxed_in": "r²SCAN", "starting_structure": "a calculated one from the Alexandria database"}, "values": {"host_band_gap_eV": 9.25, "stable_charges": [1, 0, -1], "further_charges_may_be_stable": true, "transition_levels": [{"charges": "+1/0", "above_valence_band_eV": 7.67, "below_conduction_band_eV": 1.58}, {"charges": "0/-1", "above_valence_band_eV": 8.43, "below_conduction_band_eV": 0.82}]}, "ground_state": {"method": "r²SCAN", "program": "our DFT code", "energy_above_hull_meV_per_atom": 112, "magnetic_order_without_4f_moments": "none"}, "notes_on_the_results": {"notes": ["Charges from +1 to −1 were calculated, in a supercell of 72 atoms whose images lie 10.0 Å apart. There, at one mean-value k-point, away from Γ, VASP relaxed eight defect structures with PBEsol, and then, with r²SCAN, the best at each charge that the defect held. A relaxation stops, often at its first step in the second functional, once it is predicted to gain under 4 meV more in the first or 8 meV in the second, and that gain is counted. One that runs out of steps may have up to 50 meV left. The size correction (after Kumagai and Oba) uses a static permittivity of 7.3 to 8.4 by axis. Of three sites it is on the one that is lowest at a charge of +1, by 0.00 and 0.21 eV in PBEsol. Its other charges were started only there, and on another site its levels may differ.", "VASP then ran HSE06 on three of the defect's structures and on the perfect cell, with the atoms held. Those are the states that were stable in r²SCAN or might become so, and the hybrid hasn't tested any other charge. The valence-band top is the perfect cell's highest level, moved by r²SCAN's step from its k-point to the true top, and the gap of 9.3 eV is HSE06's by our DFT code. The 4f electrons of Tm are held in the core, so any band edge, level or trapping that they would bring is left out.", "As the Fermi level rises through the gap, the defect's charge seems to go from +1 to 0, then −1. (+1/0) lies 7.67 eV above the valence-band top and 1.58 eV below the conduction-band bottom. (0/−1) lies 8.43 eV above the valence-band top and 0.82 eV below the conduction-band bottom.", "Counting from the valence-band top, the study from r²SCAN's energies, in the same gap, has (+1/0) at 7.59 eV; (0/−1) at 8.34 eV.", "At a charge of +1, its nearest Li (at first 2.10 Å away) moves about 0.35 Å outwards, its nearest Tm (at first 2.14 Å away) moves about 0.75 Å outwards, and its nearest Ca (at first 2.27 Å away) moves about 0.1 Å inwards. At a charge of 0, with one unpaired electron and 67% of the atoms' spin on one Tm, its nearest Li (at first 2.10 Å away) moves about 0.25 Å outwards, its nearest Tm (at first 2.14 Å away) moves about 0.25 Å outwards, and its nearest Ca (at first 2.27 Å away) moves about 0.15 Å inwards. At a charge of −1, its nearest Li (at first 2.10 Å away) moves about 0.15 Å outwards, its nearest Tm (at first 2.14 Å away) moves about 0.15 Å outwards, and its nearest Ca (at first 2.27 Å away) moves about 0.2 Å inwards.", "The study in r²SCAN has these doubts, which the hybrid hasn't tested. A separate search, for the crystal's doping limits, found this defect lower, with a formation energy at the valence-band top of 9.09 eV at a charge of −1 and 17.84 eV at −2, though perhaps on another site. So a stable charge or a level may be missing or wrong here.", "In the study in r²SCAN, the last electron at a charge of −1 is bound hardly more deeply, if at all, than one that traps itself in the perfect crystal, which gains 1.38 eV with its self-interaction avoided. So it may belong or pass to the host, and that charge may not be stable. HSE06 often makes so wide a gap too narrow, by a few tenths of an eV or, in the widest, by over 2 eV, so levels may lie further from one edge or both than is given, and one just inside the true gap may be missed."]}, "run_times": {"this_property": ["Our DFT code, r²SCAN single point (18 atoms, 75 k-points): 27 s on 4 vCPUs (Intel Xeon).", "Our DFT code, HSE06 single point (18 atoms, 18 k-points): 24 s on 16 vCPUs (Intel Xeon).", "Our DFT code, r²SCAN single point with band energies (18 atoms, 64 k-points, bands at 4 k-points): 14 s on 4 vCPUs (Intel Xeon).", "Our DFT code, r²SCAN DFPT Γ-point phonons, permittivity and Born charges with their ground state (18 atoms, 75 k-points): 9.6 min on 16 vCPUs (Intel Xeon).", "pydefect, finite-size charge corrections, 9 runs: 2 to 3 s each on 4 vCPUs (Intel Xeon), summing to 22 s.", "Its runs, timed or not, include those on the perfect crystal, and the semilocal search for the defect's structures."]}}